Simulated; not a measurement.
{"formula": "Sr4PdPt", "space_group": "I4_1/amd", "property": "orbital make-up of the electronic states", "method": {"name": "r²SCAN, with Löwdin's projections of the states", "program": "our DFT code", "known_error": "In our tests on 61 crystals, our DFT code and VASP agreed within 0.05 eV on a centre and 1 point on a share nine times in ten, but another choice of orbitals often changes a share by 10 to 60% of itself, and typically moves a centre by 0.1 eV, or by 0.3 for an early metal's d and 0.7 for a metal's p."}, "notes": ["Our DFT code projects the states on free atoms' orbitals, made orthogonal by Löwdin's method, and our own script averages over energy, so counts and shares are approximate.", "A shell's centre is the mean energy of the middle 80% of its filled states, over all its element's atoms, and its marks are the means around their 10% and 90% points. Its count includes its share of the bonds, so a formally empty shell has one too.", "Energies are from the Fermi level, and states are counted down to −12 eV. A shell may have gaps between its marks, so its centre is a mean and needn't be a level. Weight in a distant band can pull a mark far out, and the centre too.", "Densities of states are of both spins, and are converged to about 5%, except beside narrow peaks and in dips. Those at the Fermi level are averaged over about 0.1 eV, so beside a steep edge they take in its tail.", "The rest of the states lies in shells that aren't named, such as most elements' outer s, or in no orbital, as between the atoms. Most metals' empty p shells aren't projected on, so their neighbours' counts and shares take in part of that weight.", "The empty d shell of Sr is projected on for the shares, and not for the counts.", "The d shell of Sr is wide enough to take in part of the neighbours' states, so its weight at the Fermi level can be too high.", "These states are calculated without spin–orbit coupling, which would split Pt 5d."], "values": {"filled_shells": {"Pd 4d": {"electrons_per_atom": 9.8, "centre_eV": -2.81, "lower_mark_eV": -3.0, "upper_mark_eV": -2.7}, "Pt 5d": {"electrons_per_atom": 9.6, "centre_eV": -2.91, "lower_mark_eV": -3.1, "upper_mark_eV": -2.7}}, "states_at_the_fermi_level_per_eV_per_atom": 0.14, "mean_states_per_eV_per_atom_in_ranges_from_the_fermi_level": {"−1.5 to 0 eV": 0.44, "−0.3 to 0 eV": 0.12, "0 to 0.3 eV": 0.28, "0 to 1.5 eV": 0.86}, "shares_at_the_fermi_level_percent": {"Sr 4d": 60, "Pt 5d": 3, "Pd 4d": 2, "the rest": 35}, "states_at_the_fermi_level_per_eV_per_atom_of_its_element": {"Sr 4d": 0.13, "Pd 4d": 0.017, "Pt 5d": 0.022}}, "structure": {"origin_choice": 2, "cell": {"a": 7.407, "c": 14.789}, "sites": [["Sr", "16f", 0.2532, 0, 0], ["Pd", "4a", 0, 0.75, 0.125], ["Pt", "4b", 0, 0.25, 0.375]], "relaxed_in": "r²SCAN", "starting_structure": "a calculated one from the Alexandria database"}, "ground_state": {"method": "r²SCAN", "program": "our DFT code", "energy_above_hull_meV_per_atom": 28, "magnetic_order": "none"}, "notes_on_the_results": {"notes": ["Within 1.5 eV of the Fermi level the density of states, per eV and atom and averaged over about 0.1 eV, is highest (1.38) at +0.75 eV. It stays above half of that from +0.48 to +1.48 eV. Unaveraged, it is under 0.002, as in a gap or a very light band, from about −2.02 to −1.37 eV.", "The remaining notes are on the crystal's structure and ground state.", "Spin–orbit coupling takes the ground state's density of states at the Fermi level from 0.14 to 0.09 per eV per atom."]}, "run_times": {"this_property": ["Our DFT code, r²SCAN single point with density of states, 2 runs (12 atoms, 6×6×6 k-mesh, 10×10×10 k-mesh for the density of states): 24 to 31 s each on 16 vCPUs (AMD EPYC).", "Of these, the runs added for the analysis of the shells (methods run: r²SCAN) used 6.4 vCPU-minutes.", "Of these, the runs added for the analysis of the Fermi level (methods run: r²SCAN) used 8.3 vCPU-minutes.", "A calculation may also rest on runs that weren't added for it."]}}